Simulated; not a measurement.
{"formula": "RbAsCl6", "space_group": "F-43m", "property": "relaxed structure and formation energy", "method": {"name": "r²SCAN+rVV10", "program": "dft", "known_error": "On compounds with a large volume per atom in our tests, it missed measured formation enthalpies by 0.06 eV per atom and volumes by 1.7% on average. Its competing phases and elements may have used any of our builds. Put on one zero, their energies agreed within 0.13 meV per atom in nine of ten, but about one magnetic run in fifty ended in another state."}, "notes": ["A learned potential took the relaxation's first steps, and DFT finished it. No distortion of lower symmetry was looked for, except any that an order of spins or orbitals brings, so the crystal may be unstable against one.", "The hull is built from a list of measured and predicted phases of these elements, in the same method. Most of those were relaxed by a learned potential and then loosely by DFT, which in a few left the potential's cell as it was.", "The formation energy is relative to bcc Rb, grey As and Cl₂ molecules."], "caution": "Some of these results are doubtful; see the notes after them.", "structure": {"cell": {"a": 9.745}, "sites": [["Rb", "4a", 0, 0, 0], ["As", "4c", 0.25, 0.25, 0.25], ["Cl", "24g", 0.0177, 0.25, 0.25]], "relaxed_in": "r²SCAN+rVV10", "before_relaxation": {"source": "a calculated one, made by putting other elements into a structure from the Materials Project or the Crystallography Open Database and relaxing it with the learned potential PET-OMat", "space_group": "F-43m", "cell": {"a": 10.365}, "sites": [["Rb", "4a", 0, 0, 0], ["As", "4c", 0.25, 0.25, 0.25], ["Cl", "24g", 0.0293, 0.25, 0.25]]}}, "values": {"formation_energy_eV_per_atom": -1.112, "energy_above_hull_meV_per_atom": 23, "cohesive_energy_eV_per_atom": 2.58, "band_gap_eV": 0.9, "gap_is_direct": true, "least_direct_gap_eV": 0.9, "density_g_per_cm3": 2.68, "volume_Å3_per_atom": 28.92, "magnetic_order": "none", "dimensions_of_bonding": 3, "is_polar": false, "nearest_neighbours_Å": {"As–Cl": 2.26, "Rb–Cl": 3.45}, "neighbours": {"Rb": "12 Cl at 3.45 Å [RbCl₁₂ cuboctahedron]", "As": "6 Cl at 2.26 Å [AsCl₆ octahedron]", "Cl": "1 As at 2.26 Å and 2 Rb at 3.45 Å"}, "lowest_mixture_of_other_formulas": [{"formula": "Rb2AsCl6", "space_group": "Fm-3m", "share_of_atoms": 0.562, "formation_energy_eV_per_atom": -1.52, "structure_is_by_analogy": true}, {"formula": "AsCl3", "space_group": "P2_12_12_1", "share_of_atoms": 0.25, "formation_energy_eV_per_atom": -0.905, "structure_is_from": "the Materials Project"}, {"formula": "Cl2", "space_group": "Cmce", "share_of_atoms": 0.188, "formation_energy_eV_per_atom": -0.207, "structure_is_from": "the Materials Project"}], "energy_above_that_mixture_meV_per_atom": 8}, "notes_on_the_results": {"notes": ["The crystal lies 23 meV per atom above another structure of this formula, one built by analogy with a form of CsAsCl₆, in space group C2/c. That structure has a formation energy of −1.136 eV per atom and 25.7 Å³ per atom, and is listed with 16 atoms in its primitive cell. On its own mesh of k-points, that structure's gap is 1.6 eV in r²SCAN+rVV10.", "No moments survive from a start with parallel spins.", "The band gap is direct, at Γ.", "At its size, the gap in r²SCAN+rVV10 is typically 20 to 40% too narrow, by our tests, and can be under half the real one."]}, "run_times": {"relaxation_and_ground_state": ["r²SCAN+rVV10 single point, 2 runs (8 atoms): 10 s (6×6×6 k-mesh) and 11 s (4×4×4 k-mesh, spin-polarised) on 4 vCPUs (Intel Xeon 6975P-C).", "r²SCAN+rVV10 relaxation, 2 runs (8 atoms): 3 s (5×5×5 k-mesh, 2 steps) and 3 s (4×4×4 k-mesh, 5 steps) on one H100 GPU.", "r²SCAN+rVV10 single point with band energies (8 atoms, 5×5×5 k-mesh, bands at 29 k-points): 4 s on 16 vCPUs (Intel Xeon).", "r²SCAN+rVV10 single point with band energies (8 atoms, 5×5×5 k-mesh, bands at 2 k-points): 4 s on 4 vCPUs (AMD EPYC 9R05).", "Together these used 2.7 vCPU-minutes and 6 s of an H100."]}}